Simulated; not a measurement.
{"formula": "CaY2Se2S2", "space_group": "P2/m", "property": "electric field gradients and quadrupole couplings", "method": {"name": "r²SCAN+rVV10", "program": "dft", "known_error": "In our tests on 74 crystals, 83 quadrupole couplings of various elements lay typically 10% from the measured ones, and within 25% four times in five, though small ones can be far off."}, "notes": ["The gradients are for atoms at rest. Vzz is the tensor's principal value of largest size. A coupling is the size of eQVzz/h, for the isotope's tabulated quadrupole moment Q (Stone, IAEA, INDC(NDS)-0833, 2021). A site's number counts its element's sites in the structure's order.", "The remaining notes are on the crystal's structure and ground state.", "The gap in r²SCAN+rVV10 is typically 20 to 30% too narrow, by our tests."], "structure": {"cell": {"a": 6.849, "b": 4.07, "c": 6.934, "beta": 105.11}, "sites": [["Ca", "1a", 0, 0, 0], ["Y", "1f", 0, 0.5, 0.5], ["Y", "1g", 0.5, 0, 0.5], ["Se", "2n", 0.2691, 0.5, 0.2457], ["S", "2m", 0.2228, 0, 0.7148]], "relaxed_in": "r²SCAN+rVV10", "starting_structure": "a calculated one, made by putting other elements into a structure from the Materials Project or the Crystallography Open Database and relaxing it with the learned potential PET-OMat"}, "values": {"sites": {"Ca": {"Vzz_1e21_V_per_m2": -1.91, "asymmetry": 0.28, "isotope": "43Ca", "quadrupole_coupling_size_MHz": 1.88, "highest_NQR_line_MHz": 0.401}, "Y1": {"Vzz_1e21_V_per_m2": -3.22, "asymmetry": 0.65}, "Y2": {"Vzz_1e21_V_per_m2": -5.94, "asymmetry": 0.08}, "Se": {"Vzz_1e21_V_per_m2": -5.08, "asymmetry": 0.54}, "S": {"Vzz_1e21_V_per_m2": -1.65, "asymmetry": 0.71, "Vzz_axis": "at 84° to its shortest bond (to Y)", "isotope": "33S", "quadrupole_coupling_size_MHz": 2.77, "highest_NQR_line_MHz": 1.5}}}, "ground_state": {"method": "r²SCAN+rVV10", "program": "dft", "energy_above_hull_meV_per_atom": 38, "magnetic_order": "none"}, "notes_on_the_results": {"notes": ["By Löwdin's projections, S's p orbital along the axis of Vzz holds 1.64 electrons, and the two across it 1.61 each on average. These counts move charge from anions to cations, so they compare only between sites with like neighbours, and to about 0.03 electron. In our tests an imbalance of under 0.2 electron followed the gradient poorly."]}, "run_times": {"this_property": ["r²SCAN+rVV10 single point with electric field gradients (7 atoms, 210 k-points): 15 s on 4 vCPUs (AMD EPYC).", "r²SCAN+rVV10 single point (7 atoms, 210 k-points): 22 s on 4 vCPUs (AMD EPYC).", "Together these used 2.5 vCPU-minutes."]}}